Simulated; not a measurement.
{"formula": "GeTe", "space_group": "R3m", "property": "point defect", "of": {"defect": "Re on Ge's site"}, "method": {"name": "r²SCAN+rVV10 supercell at one k-point, searched from several starting structures in PBEsol, corrected for its size, and set against HSE06's band edges, with the energies of the states that are stable or nearly so from a larger supercell of 100 atoms", "program": "VASP 6.6.1, with our DFT code for the band edges and the permittivity, and pydefect 0.10.1 for the correction", "known_error": "Twenty-nine levels of Ti to Cu, nearly all in tetrahedral semiconductors, were 0.2 eV from measured ones on average, but both in gaps of over 3.5 eV were 0.8 too high; formation energies were 0.5 eV off for Schottky and Frenkel pairs, nearly all in halides, and a like calculation of neutral oxygen vacancies was 0.8 eV off; those tests had no larger supercell and no 4d or 5d guest. This method failed a later check on impurities in Ge, which was that check's only host with a gap under 1 eV. It missed 7 of 21 measured levels, and we allowed at most a fifth. With each missed one put at a band edge, it was off by 24% of the gap on average, and a guess of mid-gap by 23%. That leaves out 9 more, which it hadn't settled or hadn't been run for."}, "notes": ["Charges from +5 to −1 were calculated, in a supercell of 50 atoms whose images lie 10.8 Å apart. There, at one mean-value k-point, away from Γ, VASP relaxed 40 defect structures with PBEsol, and then, with r²SCAN+rVV10, the best at each charge that the defect held. A relaxation stops, often at its first step in the second functional, once it is predicted to gain under 4 meV more in the first or 8 meV in the second, and that gain is counted. One that runs out of steps may have up to 50 meV left. The size correction (after Kumagai and Oba) uses a static permittivity of 39 to 104 by axis.", "Spin–orbit coupling is left out, though it is strong in the 5d shell of Re, so any level or spin that involves that shell is less sure.", "The remaining notes are on the crystal's structure and ground state.", "A real form can lie above another if it is made at high pressure or temperature. DFT can also misrank two forms, as r²SCAN puts rutile above anatase, and hcp Co above bcc.", "Without spin–orbit coupling, a narrow gap in r²SCAN+rVV10 of a compound of Sb, Te, Hg or Tl can be too wide as well as too narrow."], "caution": "Some of these results are doubtful; see the notes after them.", "structure": {"cell": {"a": 4.172, "c": 10.81}, "sites": [["Ge", "3a", 0, 0, 0], ["Te", "3a", 0, 0, 0.4677]], "relaxed_in": "r²SCAN+rVV10", "starting_structure": "a calculated one from the Materials Project"}, "values": {"host_band_gap_eV": 0.73, "stable_charges": [2, 1, 0, -1], "transition_levels": [{"charges": "+2/+1", "above_valence_band_eV": 0.21, "below_conduction_band_eV": 0.51}, {"charges": "+1/0", "above_valence_band_eV": 0.29, "below_conduction_band_eV": 0.44}, {"charges": "0/-1", "above_valence_band_eV": 0.47, "below_conduction_band_eV": 0.26}], "formation_energy_with_fermi_level_at_valence_band_top_eV": {"+2": 2.48, "+1": 2.69, "0": 2.98, "-1": 3.45}, "formation_energy_with_fermi_level_in_mid_gap_eV": 2.98, "growth_for_these_energies": {"favours_the_defect": "most", "chemical_potentials_from_elements_at_0_K_eV": {"Re": -0.4, "Ge": 0.0}, "in_equilibrium_with": ["elemental Ge", "solid Re₂Te₅"]}, "unpaired_electrons": {"+2": 3, "+1": 2, "0": 1, "-1": 0}, "capture_of_a_carrier": {"charge_before": 1, "captures": "electron", "zero_phonon_line_eV": 0.44, "relaxation_energy_eV": 0.08, "mean_phonon_energy_meV": null, "huang_rhys_factor": null, "classical_barrier_to_nonradiative_capture_eV": null, "emission_peak_if_radiative_eV": 0.36, "emission_width_at_300_K_eV": 0.15}}, "ground_state": {"method": "r²SCAN+rVV10", "program": "our DFT code", "energy_above_hull_meV_per_atom": 24, "magnetic_order": "none"}, "notes_on_the_results": {"notes": ["Aligned by the mean electrostatic potential, HSE06's valence-band top lies 0.09 eV below r²SCAN+rVV10's, and its conduction-band bottom 0.12 eV above r²SCAN+rVV10's, whose gap is 0.52 eV with the supercell's settings. These values leave out spin–orbit coupling, which narrows the ground state's gap by 0.08 eV. Unless it is said below, a deep level stays put while those edges move, so its depth changes by that edge's shift.", "With r²SCAN+rVV10, VASP also relaxed the states that are stable or nearly so in a larger supercell, of 100 atoms whose images lie 14.0 Å apart, and corrected them likewise. That changed their energies by −0.32 eV at +2, −0.26 eV at +1, −0.28 eV at 0 and −0.31 eV at −1. The results include those changes, while the structures, the relaxation that follows a capture and any other state's energy are the first cell's. Counting from the valence-band top, the first cell alone gave (+2/+1) at 0.15 eV; (+1/0) at 0.31 eV; (0/−1) at 0.50 eV. A still larger cell might move the formation energy by up to as much again, either way.", "At a charge of +2, with three unpaired electrons and 81% of the atoms' spin on one Re, it has 6 Te at 2.74 to 2.85 Å, where Ge had 6 Te at 2.81 to 3.23 Å, and lies 0.3 Å off the site. At a charge of +1, with two unpaired electrons and 83% of the atoms' spin on one Re, it has 6 Te at 2.71 to 2.90 Å, where Ge had 6 Te at 2.81 to 3.23 Å, and lies 0.3 Å off the site. At a charge of 0, with one unpaired electron and 86% of the atoms' spin on one Re, it has 6 Te at 2.65 to 2.93 Å, where Ge had 6 Te at 2.81 to 3.23 Å. At a charge of −1, it has 6 Te at 2.64 to 2.92 Å, where Ge had 6 Te at 2.81 to 3.23 Å.", "At a charge of +1 the defect can capture an electron from the conduction-band bottom, which frees 0.44 eV. The atoms then move, by 1.9 amu^½ Å in mass-weighted distance, and give 0.08 eV to phonons, so the emission peaks at 0.36 eV. Of that relaxation, 0.03 eV is the correction for the cell's size, mostly for the ions' polarisation beyond it. The motion and its forces are only those within the cell. They relax too little within the cell for the phonons' energy to be told from noise, but by a classical estimate the band is 0.15 eV wide at half its height at 300 K. As it came, that energy is 15 meV, for a Huang–Rhys factor of 5.5, which is only for information. The two states' parabolas cross 0.40 eV up, which is the classical barrier to capture without light. Any error in HSE06's gap passes into these energies. This isn't the light of a transition within Re's own d or f shells, which wasn't calculated. With so little relaxation the barrier can't be told from noise either. In our tests in GaN, this method's emission peaks were 0.15 to 0.9 eV too low.", "Where Re has a partly filled d or f shell, its levels are less sure, since r²SCAN misplaces such a shell. That near the valence-band top, and at so high a charge, (+2/+1) may not lie in the gap at all, given the error of the correction for the cell's size.", "With the Fermi level at the valence-band top, the formation energy is 4.38 eV at a charge of +5. By these runs that charge is never stable, and in a larger cell the defect may not keep it.", "The charges +1 and 0 are stable by 0.09 eV at most, which is within this method's error, so they may not all be stable. Each charge's spin was chosen at a k-point that splits degenerate levels, and in PBEsol unless another came close there, so a higher one may be the true one. Only the nearest neighbours are listed, so longer bonds may be left out.", "This defect has settled charges or levels only in r²SCAN+rVV10, so no other functional confirms them. The defect wasn't calculated in DD-RSH-CAM.", "Across a series of dopants on Ge's site in this crystal, r²SCAN+rVV10 and HSE06 agree on the trend of the levels that both give as values. Among 13 dopants, 33 pairs of those levels have the same charges and lie at least 5% of the gap apart in some functional, and both put 33 of these pairs in the same order. That leaves out any level that one of them doesn't settle, on which they may agree less. On whether a dopant can turn positive, negative, both or neither anywhere in the gap, they agree for 17 of the 21 whose stable charges both give. DD-RSH-CAM has too few of those levels to be compared.", "The remaining notes are on the crystal's structure and ground state.", "The crystal lies 24 meV per atom above another structure of this formula, one from Alexandria in space group R-3m, whose strongest bonds, judged by their lengths, form layers."]}, "run_times": {"this_property": ["Our DFT code, r²SCAN single point, 2 runs (2 atoms): 4 s (9×9×9 k-mesh) and 7 s (196 k-points) on 4 vCPUs (Intel Xeon).", "Our DFT code, r²SCAN single point with band energies, 4 runs (2 atoms): from 4 s (432 k-points, bands at 45 k-points) to 12 s (432 k-points, bands at 249 k-points) on 4 vCPUs, summing to 24 s.", "Our DFT code, HSE06 single point with band energies (2 atoms, 7×7×7 k-mesh, bands at 8 k-points): 24 s on 16 vCPUs (AMD EPYC).", "Our DFT code, r²SCAN DFPT Γ-point phonons, permittivity and Born charges with their ground state (2 atoms, 9×9×9 k-mesh, 18×18×18 k-mesh for the density and further k-points of its own for the field's response): 2.0 min on 4 vCPUs (AMD EPYC).", "pydefect, finite-size charge corrections, 49 runs: 2 to 3 s each on 4 vCPUs, summing to 1.9 min.", "Its runs, timed or not, include those on the perfect crystal, and any on an element, but not those behind its hull of competing phases."]}}